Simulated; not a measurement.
{"formula": "MgMn(SeO4)2", "space_group": "I-4m2", "property": "effective masses", "method": {"name": "r²SCAN+U without spin–orbit coupling or phonons, as the bare bands' conductivity masses, averaged over each edge's carriers at 300 K", "program": "The DFT code and BoltzTraP2 26.3.1"}, "notes": ["A carrier's mass is the harmonic mean over directions.", "The distance to the next band is the least at one k-point, among the states within 0.1 eV of the edge.", "The masses are averaged over magnetic domains.", "The moments are held in their order, which a real crystal may have lost at 300 K. Another order, even of nearly the same energy, can halve or double a heavy mass.", "These masses can depend strongly on the U, and with the same U two codes differed by a quarter in one of our tests. Real carriers in such a crystal may hop as small polarons, which are left out.", "The remaining notes are on the crystal's structure and ground state.", "In our tests on oxides of divalent Mn or Ni, the gap in r²SCAN with a U was mostly too narrow, by up to 1.8 eV.", "r²SCAN+U can choose the wrong magnetic order, or give one to a crystal that really has none."], "caution": "Some of these results are doubtful; see the notes after them.", "values": {"electron_mass_mₑ": 0.45, "electron_masses_by_direction_mₑ": {"in the ab plane": 0.53, "along c": 0.35}, "electron_density_of_states_mass_mₑ": 0.45, "effective_density_of_conduction_states_at_300_K_per_cm3": 7.6e+18, "distance_to_the_next_conduction_band_of_its_spin_eV": 1.22, "hole_mass_mₑ": 6.9, "hole_masses_by_direction_mₑ": {"in the ab plane": 6.6, "along c": 7.4}, "hole_density_of_states_mass_mₑ": 6.3, "effective_density_of_valence_states_at_300_K_per_cm3": 4e+20, "distance_to_the_next_valence_band_of_its_spin_eV": 0.13}, "structure": {"cell": {"a": 6.832, "c": 6.079}, "sites": [["Mg", "2a", 0, 0, 0], ["Mn", "2c", 0, 0.5, 0.25], ["Se", "2b", 0, 0, 0.5], ["Se", "2d", 0, 0.5, 0.75], ["O", "8i", 0.1836, 0, 0.6754], ["O", "8i", 0.3134, 0, 0.079]], "relaxed_in": "r²SCAN+U (U = 1.7 eV on Mn)", "starting_structure": "a calculated one from the Alexandria database"}, "ground_state": {"method": "r²SCAN+U", "program": "dft", "energy_above_hull_meV_per_atom": 98, "magnetic_order": "antiferromagnetic"}, "notes_on_the_results": {"notes": ["The magnetic cell is twice as large as the crystal's primitive cell. That folds the bands, so the next band can be the same one, brought from another wavevector."], "on_the_method": {"known_error": "We have no test on magnets or on bands as narrow as its holes', whose masses depend strongly on the functional and the U, and whose real carriers often hop as small polarons."}}, "run_times": {"this_property": ["r²SCAN+U single point with band energies, 6 runs (24 atoms, 128 k-points, spin-polarised): from 36 s (bands at 40 k-points) to 2.4 min (bands at 320 k-points) on 16 vCPUs (AMD EPYC), summing to 7.3 min.", "BoltzTraP2, band interpolation and Boltzmann transport (24 atoms, 10 bands, 293 irreducible k-points): 13 s on 4 vCPUs (Intel Xeon).", "Together these used 2.0 vCPU-hours."]}}